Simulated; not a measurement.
{"formula": "MoS2", "space_group": "R3m", "property": "a dopant's or impurity's charge states, levels and formation energy", "of": {"defect": "Rh on Mo's site"}, "series": ["Guests on Mo's site in MoS2 (R3m)", "Rh on Mo's site in different crystals"], "results": {"r²SCAN+rVV10": {"method": {"name": "r²SCAN+rVV10 supercell at one k-point, searched from several starting structures in PBEsol, corrected for its size, and set against HSE06's band edges, with the energies of the states that are stable or nearly so from a larger supercell of 96 atoms at four k-points", "program": "VASP 6.6.1 for the supercells and the alignment of the band edges, and our DFT code for the host's permittivities, gap in HSE06 and competing phases, with our own scripts for the search, the relaxations and the size correction", "known_error": "As it's run here, against 33 measured levels of 4d and 5d metals on a site (21 in Si or Ge), this method was 0.18 eV off on average, or 14% of the gap (35% at worst), and mostly too high, where guessing mid-gap is 26% off. Any that it didn't find in the gap (5) count as at its edge. That passed our mark. The tests of the method as it's run here weren't blind: the calculation, and our rules for which values count, were refined after results on those cases had been seen, though nothing was fitted to them. Formation energies were checked only for 8 interstitial 3d metals in Si, and were 0.43 eV (16%) from measured ones on average, and mostly too low.", "formation_energies": "They are VASP's, all shifted by under 0.01 eV, which is our DFT code's difference from it on single points at a charge of 0, each with its own elements. That is because VASP's PAW files here are lighter."}, "values": {"host_band_gap_in_HSE06_eV": 1.43, "stable_charges": [1, 0, -1, -2], "transition_levels": [{"charges": "+1/0", "above_valence_band_eV": 0.38, "below_conduction_band_eV": 1.05}, {"charges": "0/-1", "above_valence_band_eV": 0.71, "below_conduction_band_eV": 0.71}, {"charges": "-1/-2", "above_valence_band_eV": 1.25, "below_conduction_band_eV": 0.17}], "formation_energy_with_fermi_level_at_valence_band_top_eV": {"+3": 3.04, "+2": 2.53, "+1": 2.48, "0": 2.86, "-1": 3.57, "-2": 4.83, "-3": 6.44}, "formation_energy_with_fermi_level_in_mid_gap_eV": 2.86, "growth_for_these_energies": {"favours_the_defect": "most", "chemical_potentials_from_elements_at_0_K_eV": {"Rh": -1.17, "Mo": -2.38}, "in_equilibrium_with": ["solid RhS₂ (structure by analogy)"]}, "unpaired_electrons": {"+1": null, "0": null, "-1": null, "-2": 1}, "capture_of_a_carrier": {"check_of_the_relaxation_energy": {"method": "r²SCAN+rVV10 in VASP, on its own structures, corrected for each cell's size", "in_the_first_supercell_at_one_k_point_eV": 0.1, "in_96_atoms_with_four_k_points_eV": 0.11}, "charge_before": -1, "captures": "hole", "zero_phonon_line_eV": 0.71, "relaxation_energy_eV": 0.1, "mean_phonon_energy_meV": 23, "huang_rhys_factor": 4.2, "classical_barrier_to_nonradiative_capture_eV": 0.99, "emission_peak_if_radiative_eV": 0.62, "emission_width_at_300_K_eV": 0.17}}, "bader_charges": {"method": "Bader's partition of r²SCAN+rVV10's density in our DFT code, on VASP's structures and spins, in units of e. They are usually much smaller than formal charges.", "by_the_cell's_charge": {"+1": {"guest": 0.44, "atom_that_it_replaces": 1.33, "nearest_neighbours": [{"element": "S", "count": 6, "mean_charge": -0.48, "in_the_perfect_crystal": -0.66}]}, "0": {"guest": 0.38, "atom_that_it_replaces": 1.33, "nearest_neighbours": [{"element": "S", "count": 5, "mean_charge": -0.54, "in_the_perfect_crystal": -0.66}]}, "−1": {"guest": 0.37, "atom_that_it_replaces": 1.33, "nearest_neighbours": [{"element": "Mo", "count": 1, "mean_charge": 1.33, "in_the_perfect_crystal": 1.33}, {"element": "S", "count": 5, "mean_charge": -0.57, "in_the_perfect_crystal": -0.66}]}, "−2": {"guest": 0.37, "atom_that_it_replaces": 1.33, "nearest_neighbours": [{"element": "Mo", "count": 2, "mean_charge": 1.34, "in_the_perfect_crystal": 1.33}, {"element": "S", "count": 5, "mean_charge": -0.61, "in_the_perfect_crystal": -0.66}]}}}, "second_code": {"method": "Our DFT code repeated the stable states in r²SCAN+rVV10 as single points on VASP's structures and spins, with its own PAW files and its own energies of the elements. It then searched each for a lower electronic state, with the spin free and the atoms held. The structures, the band edges, any change in a larger supercell and any hydrogen-like estimate are taken from the first calculation, so those aren't checked.", "levels_above_valence_band": {"(+1/0)": {"VASP_eV": 0.38, "dft_eV": 0.39, "difference_as_percent_of_the_gap": 0.5}, "(0/−1)": {"VASP_eV": 0.71, "dft_eV": 0.7, "difference_as_percent_of_the_gap": -1.1}, "(−1/−2)": {"VASP_eV": 1.25, "dft_eV": 1.22, "difference_as_percent_of_the_gap": -2.5}}, "formation_energy_from_the_elements_in_mid_gap": {"VASP_eV": 4.06, "dft_eV": 4.07, "difference_as_percent": 0.1}, "search_by_charge": {"+1": "It found no state more than 0.05 eV lower.", "0": "It found no state more than 0.05 eV lower.", "−1": "It found no state more than 0.05 eV lower.", "−2": "It found no state more than 0.05 eV lower."}}, "g0w0": {"method": "Our DFT code ran G₀W₀ from r²SCAN, without spin–orbit coupling, on the host's own cell, with a k-mesh of 9×9×4, and on the defect's closed shells, with the supercell's 48 sites and one k-point. A closed shell's quasiparticle gives the level with the atoms held, and our own code corrects that for the cell's size, taking its charge as a point. It also adds the change that treating the layers as dielectric slabs makes to r²SCAN+rVV10's level in that cell. VASP's energy of the relaxation that follows is added where an electron leaves, and subtracted where one arrives. A level that takes several electrons at once is the mean of its steps. These levels weren't converged in the cell's size or checked against measurements, and a d or f level can depend strongly on the functional from which G₀W₀ starts.", "host's_gap_eV": 1.37, "levels": {"(+1/0)": {"r²SCAN+rVV10's_level_as_percent_of_HSE06's_gap": 27, "G₀W₀'s_level_above_its_valence_band_eV": 0.28, "as_percent_of_its_gap": 21, "steps": [{"from_charge": 1, "to_charge": 0, "G₀W₀'s_level_with_the_atoms_held_eV": 0.42, "r²SCAN+rVV10's_relaxation_energy_eV": 0.12, "change_in_a_larger_supercell_eV": -0.01}]}, "(0/−1)": {"r²SCAN+rVV10's_level_as_percent_of_HSE06's_gap": 50, "doubt": "Our DFT code warned of this quasiparticle, or it mixes several of r²SCAN's orbitals.", "G₀W₀'s_level_above_its_valence_band_eV": 0.64, "as_percent_of_its_gap": 46, "steps": [{"from_charge": -1, "to_charge": 0, "G₀W₀'s_level_with_the_atoms_held_eV": 0.55, "r²SCAN+rVV10's_relaxation_energy_eV": 0.1, "change_in_a_larger_supercell_eV": -0.01}]}, "(−1/−2)": {"r²SCAN+rVV10's_level_as_percent_of_HSE06's_gap": 88, "G₀W₀'s_level_above_its_valence_band_eV": 1.26, "as_percent_of_its_gap": 92, "steps": [{"from_charge": -1, "to_charge": -2, "G₀W₀'s_level_with_the_atoms_held_eV": 1.36, "r²SCAN+rVV10's_relaxation_energy_eV": 0.13, "change_in_a_larger_supercell_eV": 0.03}]}}}}, "HSE06": {"method": {"name": "HSE06 supercell at one k-point, with the atoms relaxed from where r²SCAN+rVV10 left them after a search in PBEsol, and corrected for its size, with r²SCAN+rVV10's changes of energy in a larger supercell of 96 atoms at four k-points", "program": "Our DFT code, after the semilocal runs in VASP 6.6.1, with our own scripts for the search, the relaxations and the size correction", "known_error": "As it's run here, against 33 measured levels of 4d and 5d metals on a site (21 in Si or Ge), this method was 0.12 eV off on average, or 10% of the gap (32% at worst), and mostly too high, where guessing mid-gap is 26% off. Any that it didn't find in the gap (6) count as at its edge. That passed our mark. The tests of the method as it's run here weren't blind: the calculation, and our rules for which values count, were refined after results on those cases had been seen, though nothing was fitted to them."}, "values": {"host_band_gap_eV": 1.3, "stable_charges": [1, 0, -1, -2], "transition_levels": [{"charges": "+1/0", "above_valence_band_eV": 0.32, "below_conduction_band_eV": 0.98}, {"charges": "0/-1", "above_valence_band_eV": 0.57, "below_conduction_band_eV": 0.73}, {"charges": "-1/-2", "above_valence_band_eV": 1.04, "below_conduction_band_eV": 0.26}], "capture_of_a_carrier": {"check_of_the_relaxation_energy": {"method": "r²SCAN+rVV10 in VASP, on its own structures, corrected for each cell's size", "in_the_first_supercell_at_one_k_point_eV": 0.1, "in_96_atoms_with_four_k_points_eV": 0.11}, "charge_before": 0, "captures": "electron", "zero_phonon_line_eV": 0.73, "relaxation_energy_eV": 0.12, "mean_phonon_energy_meV": 24, "huang_rhys_factor": 5.3, "classical_barrier_to_nonradiative_capture_eV": 0.74, "emission_peak_if_radiative_eV": 0.61, "emission_width_at_300_K_eV": 0.2}}}, "DD-RSH-CAM": {"method": {"name": "DD-RSH-CAM supercell at one k-point, with the atoms relaxed from where r²SCAN+rVV10 left them after a search in PBEsol, and corrected for its size, with r²SCAN+rVV10's changes of energy in a larger supercell of 96 atoms at four k-points", "program": "Our DFT code, after the semilocal runs in VASP 6.6.1, with our own scripts for the search, the relaxations and the size correction", "known_error": "As it's run here, against 31 measured levels of 4d and 5d metals on a site (21 in Si or Ge), this method was 0.17 eV off on average, or 13% of the gap (32% at worst), and mostly too high, where guessing mid-gap is 25% off. Any that it didn't find in the gap (6) count as at its edge. That passed our mark. It gave no value for 2 more. The tests of the method as it's run here weren't blind: the calculation, and our rules for which values count, were refined after results on those cases had been seen, though nothing was fitted to them."}, "values": {"host_band_gap_eV": 1.32, "stable_charges": [1, 0, -1, -2], "transition_levels": [{"charges": "+1/0", "above_valence_band_eV": 0.26, "below_conduction_band_eV": 1.06}, {"charges": "0/-1", "above_valence_band_eV": 0.59, "below_conduction_band_eV": 0.74}, {"charges": "-1/-2", "above_valence_band_eV": 1.01, "below_conduction_band_eV": 0.31}], "capture_of_a_carrier": {"check_of_the_relaxation_energy": {"method": "r²SCAN+rVV10 in VASP, on its own structures, corrected for each cell's size", "in_the_first_supercell_at_one_k_point_eV": 0.1, "in_96_atoms_with_four_k_points_eV": 0.11}, "charge_before": 0, "captures": "electron", "zero_phonon_line_eV": 0.74, "relaxation_energy_eV": 0.11, "mean_phonon_energy_meV": 23, "huang_rhys_factor": 4.8, "classical_barrier_to_nonradiative_capture_eV": 0.88, "emission_peak_if_radiative_eV": 0.62, "emission_width_at_300_K_eV": 0.18}}}}, "agreement": "The functionals r²SCAN+rVV10, HSE06 and DD-RSH-CAM agree that this defect can turn positive (a donor level) or negative (an acceptor level), and that it is stable at a charge of +1, 0, −1 and −2. A level counts here however deep it is, and needn't dope the crystal. Of the levels that can be compared, (−1/−2) differs most: r²SCAN+rVV10, HSE06 and DD-RSH-CAM put it 87%, 80% and 77% of the way up their gaps, and differ by 10% of the gap. These results aren't independent: the hybrids start from r²SCAN+rVV10's structures and spins, or from each other's, and try no other charge, and r²SCAN+rVV10 takes HSE06's band edges.", "formation_energy_from_the_elements_in_mid_gap": {"about": "The guest comes from its element at 0 K, and any atom that it replaces returns to its own, so no compound limits their chemical potentials. The Fermi level is in the middle of HSE06's gap, and each method has its own lowest charge there. The elements have r²SCAN's structures and magnetic orders in each method, but for weak moments and moves worth under 0.05 eV, and any change that r²SCAN found in a larger supercell is added in each. Unless it's noted otherwise, the r²SCAN and rev-vdW-DF2 values are VASP's, shifted by our DFT code's difference from it on single points in r²SCAN. The HSE06 value comes from the same code and supercells as its levels, with no dispersion forces. The rev-vdW-DF2 value comes from single points in VASP on r²SCAN's structures and spins, at each charge within 0.5 eV of the lowest in r²SCAN. HSE06's and rev-vdW-DF2's formation energies haven't been checked against measurements. The charge in mid-gap is 0 in r²SCAN+rVV10, −1 in HSE06, −1 in rev-vdW-DF2. HSE06's value rests on elemental Mo and Rh, and a hybrid is poorly suited to a metal with partly filled d bands.", "r²SCAN+rVV10": {"program": "VASP, shifted towards our DFT code", "charge": 0, "energy_eV": 4.07}, "HSE06": {"program": "our DFT code", "charge": -1, "energy_eV": 3.85, "by_charge_with_fermi_level_at_valence_band_top_eV": {"+1": 3.61, "0": 3.93, "−1": 4.49, "−2": 5.54}}, "rev-vdW-DF2": {"program": "VASP, shifted towards our DFT code", "charge": -1, "energy_eV": 3.95}, "agreement": {"on_the_sign": "they agree", "spread_eV": 0.22, "spread_as_percent_of_the_mean_size": 6}}, "explaining_quantities": {"about": "These are for the first supercell, and the charges that came out stable, except those whose energy is only an estimate. Each functional relaxes from the last one's structure, and stops once it's predicted to gain under 8 meV more (16 in r²SCAN, after its first step), so distances may be a few hundredths of an Å off its own minimum, or still the last one's. One k-point can split bonds that should be equal, by as much as 6% for a soft centre in a narrow gap, and so a splitting of that size doesn't show a real distortion. A guest's move off its site may be false too. Orbitals are Kohn–Sham ones at the supercell's one k-point, which misses the band edges, and count from that functional's own valence-band top with no correction for the cell's charge, so they aren't transition levels. The nearest atoms needn't all be bonded.", "host_band_edges_on_r²SCAN+rVV10's_structure_with_the_mean_potentials_aligned": {"r²SCAN+rVV10": {"valence_band_top_eV": 0.0, "conduction_band_bottom_eV": 1.03}, "HSE06": {"valence_band_top_eV": -0.29, "conduction_band_bottom_eV": 1.14}}, "host_static_permittivity_in_r²SCAN_principal_values": [5.9, 14.9, 14.9], "r²SCAN+rVV10": {"moments_and_shares": "within VASP's atomic spheres", "nearest_atoms_of_the_replaced_atom_Å": {"S": [2.4, 2.4, 2.4, 2.4, 2.4, 2.4]}, "by_charge": {"+1": {"is_settled": false, "no_atom_moved_in_this_functional": true, "nearest_atoms_Å": {"S": [2.33, 2.32, 2.4, 2.4, 2.4, 2.4]}, "guest_off_its_site_Å": 0.27, "largest_move_of_a_host_atom_Å": 0.15, "the_cell's_moment_μB": 0, "highest_filled_orbital": {"eV": -0.12, "percent_on_the_guest": 11}, "lowest_empty_orbital": {"eV": 0.39, "percent_on_the_guest": 17}}, "0": {"is_settled": false, "no_atom_moved_in_this_functional": true, "nearest_atoms_Å": {"S": [2.28, 2.32, 2.32, 2.4, 2.41], "Mo": [2.86]}, "guest_off_its_site_Å": 0.47, "largest_move_of_a_host_atom_Å": 0.36, "the_cell's_moment_μB": 1, "moment_on_the_guest_μB": 0.13, "highest_filled_orbital": {"eV": -0.03, "percent_on_the_guest": 18}, "lowest_empty_orbital": {"eV": 0.41, "percent_on_the_guest": 15}}, "-1": {"is_settled": false, "nearest_atoms_Å": {"S": [2.28, 2.31, 2.32, 2.38, 2.45], "Mo": [2.77]}, "guest_off_its_site_Å": 0.56, "largest_move_of_a_host_atom_Å": 0.32, "the_cell's_moment_μB": 0, "highest_filled_orbital": {"eV": 0.13, "percent_on_the_guest": 12}, "lowest_empty_orbital": {"eV": 0.64, "percent_on_the_guest": 17}}, "-2": {"no_atom_moved_in_this_functional": true, "nearest_atoms_Å": {"S": [2.29, 2.29, 2.33, 2.34, 2.47], "Mo": [2.75, 2.75]}, "guest_off_its_site_Å": 0.65, "largest_move_of_a_host_atom_Å": 0.35, "the_cell's_moment_μB": 1, "moment_on_the_guest_μB": 0.16, "highest_filled_orbital": {"eV": 0.31, "percent_on_the_guest": 16}, "lowest_empty_orbital": {"eV": 0.65, "percent_on_the_guest": 14}}}}, "HSE06": {"moments_and_shares": "Hirshfeld's and Voronoi's, in our DFT code", "nearest_atoms_of_the_replaced_atom_Å": {"S": [2.39, 2.39, 2.39, 2.39, 2.39, 2.39]}, "by_charge": {"+1": {"nearest_atoms_Å": {"S": [2.31, 2.31, 2.38, 2.38, 2.38, 2.38]}, "guest_off_its_site_Å": 0.27, "largest_move_of_a_host_atom_Å": 0.15, "the_cell's_moment_μB": 0, "highest_filled_orbital": {"eV": -0.28, "percent_on_the_guest": 7}, "lowest_empty_orbital": {"eV": 0.8, "percent_on_the_guest": 13}}, "0": {"nearest_atoms_Å": {"S": [2.26, 2.31, 2.31, 2.4, 2.41], "Mo": [2.85]}, "guest_off_its_site_Å": 0.49, "largest_move_of_a_host_atom_Å": 0.36, "the_cell's_moment_μB": 1, "moment_on_the_guest_μB": 0.1, "highest_filled_orbital": {"eV": -0.21, "percent_on_the_guest": 12}, "lowest_empty_orbital": {"eV": 0.82, "percent_on_the_guest": 11}}, "-1": {"nearest_atoms_Å": {"S": [2.26, 2.29, 2.31, 2.37, 2.44], "Mo": [2.77]}, "guest_off_its_site_Å": 0.58, "largest_move_of_a_host_atom_Å": 0.32, "the_cell's_moment_μB": 0, "highest_filled_orbital": {"eV": 0.0, "percent_on_the_guest": 7}, "lowest_empty_orbital": {"eV": 1.0, "percent_on_the_guest": 12}}, "-2": {"nearest_atoms_Å": {"S": [2.28, 2.28, 2.32, 2.32, 2.47], "Mo": [2.74, 2.76]}, "guest_off_its_site_Å": 0.65, "largest_move_of_a_host_atom_Å": 0.33, "the_cell's_moment_μB": 1, "moment_on_the_guest_μB": 0.14, "highest_filled_orbital": {"eV": 0.12, "percent_on_the_guest": 11}, "lowest_empty_orbital": {"eV": 1.05, "percent_on_the_guest": 9}}}}, "DD-RSH-CAM": {"moments_and_shares": "Hirshfeld's and Voronoi's, in our DFT code", "nearest_atoms_of_the_replaced_atom_Å": {"S": [2.39, 2.39, 2.39, 2.39, 2.39, 2.39]}, "by_charge": {"+1": {"nearest_atoms_Å": {"S": [2.31, 2.32, 2.38, 2.38, 2.38, 2.38]}, "guest_off_its_site_Å": 0.27, "largest_move_of_a_host_atom_Å": 0.15, "the_cell's_moment_μB": 0, "highest_filled_orbital": {"eV": -0.25, "percent_on_the_guest": 6}, "lowest_empty_orbital": {"eV": 0.79, "percent_on_the_guest": 12}}, "0": {"nearest_atoms_Å": {"S": [2.26, 2.31, 2.31, 2.4, 2.41], "Mo": [2.84]}, "guest_off_its_site_Å": 0.49, "largest_move_of_a_host_atom_Å": 0.36, "the_cell's_moment_μB": 1, "moment_on_the_guest_μB": 0.1, "highest_filled_orbital": {"eV": -0.21, "percent_on_the_guest": 10}, "lowest_empty_orbital": {"eV": 0.84, "percent_on_the_guest": 10}}, "-1": {"nearest_atoms_Å": {"S": [2.26, 2.29, 2.31, 2.37, 2.44], "Mo": [2.77]}, "guest_off_its_site_Å": 0.58, "largest_move_of_a_host_atom_Å": 0.32, "the_cell's_moment_μB": 0, "highest_filled_orbital": {"eV": 0.02, "percent_on_the_guest": 7}, "lowest_empty_orbital": {"eV": 1.0, "percent_on_the_guest": 12}}, "-2": {"nearest_atoms_Å": {"S": [2.28, 2.28, 2.32, 2.32, 2.47], "Mo": [2.74, 2.76]}, "guest_off_its_site_Å": 0.65, "largest_move_of_a_host_atom_Å": 0.33, "the_cell's_moment_μB": 1, "moment_on_the_guest_μB": 0.14, "highest_filled_orbital": {"eV": 0.09, "percent_on_the_guest": 10}, "lowest_empty_orbital": {"eV": 1.06, "percent_on_the_guest": 8}}}}}, "structure": {"host": {"relaxed_in": "r²SCAN+rVV10", "relaxed_by": "our DFT code", "cell": {"a": 3.175, "c": 18.585}, "sites": [["Mo", "3a", 0, 0, 0], ["S", "3a", 0, 0, 0.2497], ["S", "3a", 0, 0, 0.417]], "starting_structure": "a measured one from the Crystallography Open Database"}, "defect_in_r²SCAN+rVV10": {"supercell_vectors_Å": [[6.351, -3.667, -6.195], [0.0, 7.333, -6.195], [6.351, 3.667, 6.195]], "the_16_nearest_atoms_from_the_guest_by_charge_Å": {"+1, not settled": [["S", 0.0, 1.7, -1.59], ["S", 0.0, 1.71, 1.58], ["S", -1.47, -1.19, -1.47], ["S", 1.47, -1.19, -1.47], ["S", -1.47, -1.18, 1.47], ["S", 1.47, -1.18, 1.48], ["Mo", 1.58, 2.53, -0.01], ["Mo", -1.58, 2.53, -0.01], ["Mo", -3.16, -0.29, 0.0], ["Mo", 3.16, -0.29, 0.0], ["Mo", 1.56, -3.13, 0.0], ["Mo", -1.56, -3.13, 0.0], ["S", -3.15, 1.55, 1.55], ["S", 3.15, 1.55, 1.55], ["S", -3.16, 1.55, -1.55], ["S", 3.16, 1.55, -1.56]], "0, not settled": [["S", 1.37, -1.1, -1.46], ["S", -0.4, 1.81, -1.39], ["S", 1.23, -0.99, 1.7], ["S", -0.42, 1.66, 1.68], ["S", -1.92, -0.94, -1.11], ["Mo", 2.85, -0.13, 0.16], ["Mo", 1.18, 2.67, 0.19], ["Mo", 1.22, -2.82, 0.22], ["S", -2.23, -1.13, 2.03], ["Mo", -2.02, 2.68, 0.24], ["Mo", -2.03, -2.81, 0.35], ["S", 2.81, 1.76, -1.35], ["Mo", -3.63, -0.1, 0.35], ["S", 2.77, 1.73, 1.74], ["S", -0.44, -3.71, -1.27], ["S", -0.38, -3.73, 1.82]], "-1, not settled": [["S", 1.29, -1.12, -1.5], ["S", 1.18, -1.02, 1.71], ["S", -0.53, 1.78, -1.39], ["S", -0.56, 1.62, 1.65], ["S", -1.99, -0.91, -1.09], ["Mo", 2.76, -0.16, 0.14], ["Mo", 1.05, 2.66, 0.17], ["Mo", 1.13, -2.83, 0.2], ["S", -2.32, -1.09, 1.99], ["Mo", -2.17, 2.67, 0.22], ["S", 2.69, 1.75, -1.37], ["Mo", -2.14, -2.79, 0.34], ["S", 2.66, 1.71, 1.71], ["Mo", -3.74, -0.08, 0.33], ["S", -0.55, -3.7, -1.28], ["S", -0.49, -3.71, 1.8]], "-2": [["S", 1.2, -1.33, -1.43], ["S", -0.53, 1.71, -1.44], ["S", 1.05, -1.25, 1.66], ["S", -0.53, 1.54, 1.67], ["S", -1.93, -1.14, -1.04], ["Mo", 1.06, 2.53, 0.17], ["Mo", 2.72, -0.37, 0.16], ["S", -2.26, -1.33, 1.98], ["Mo", -2.15, 2.51, 0.22], ["Mo", 1.1, -3.15, 0.22], ["S", 2.67, 1.53, -1.35], ["S", 2.63, 1.5, 1.72], ["Mo", -3.71, -0.33, 0.35], ["Mo", -2.12, -3.09, 0.34], ["S", -3.69, 1.47, -1.28], ["S", -0.56, -3.98, -1.28]]}}}, "notes": {"on all the methods": ["Charges from +3 to −3 were calculated, in a supercell of 48 atoms whose images lie 9.6 Å apart. There, at one mean-value k-point, away from Γ, VASP relaxed 119 defect structures with PBEsol, and then, with r²SCAN+rVV10, the best at each charge that the defect held. A relaxation stops, often at its first step in the second functional, once it is predicted to gain under 4 meV more in the first or 8 meV in the second (16 after its first step), and that gain is counted. One that runs out of steps may have up to 50 meV left. The size correction (after Kumagai and Oba) uses a static permittivity of 5.9 to 14.9 by axis. That correction takes the crystal as uniform, and served for the search's comparisons of sites, structures and spins in PBEsol and r²SCAN+rVV10, and for relaxation energies. For the formation energies and levels it was then replaced, in each functional and supercell, by a like correction for a Gaussian charge in a stack of dielectric slabs, one for each layer, with 0.7 Å of vacuum between them and the same overall permittivities. That includes a dipole across the nearest gap between layers, whose size was matched to the far atoms' potentials. None of the tests against measurements used the slabs. Of the structures in PBEsol, 64 began from random distortions, at charges of +2, +1, 0, −1, −2 and −3. Where PBEsol left other forms near the best there, the lowest few were relaxed in r²SCAN+rVV10 too. Last, seven in PBEsol began from the best structure of a nearby charge. That stage, with its finds carried to nearby charges, lowered the first supercell's own state by 0.06 eV at 0. Since the first supercell's size can decide between close structures, four more of them, at charges of +1, 0 and −1, were relaxed in r²SCAN+rVV10 in a larger one too. No clearly lower state came of that.", "Only the nearest neighbours are listed, so longer bonds may be left out.", "Every value leaves out spin–orbit coupling, which in r²SCAN+rVV10 narrows the host's gap by 0.03 eV (3%).", "The host was relaxed with its symmetry kept. On a coarser k-mesh that both codes took, VASP's gap with the supercell's PAW files differs from our DFT code's in HSE06 by +0.014 eV (+1.0%), and in DD-RSH-CAM by +0.005 eV (+0.4%).", "DD-RSH-CAM's share of exact exchange comes from the electronic permittivity in r²SCAN, and wasn't made self-consistent. Fitted to the screening in the random-phase approximation on r²SCAN's bands, its inverse range is 1.39 Å⁻¹.", "The search can still miss a lower structure. In 91 settled defects of a random sample, twelve further random starting structures at each charge that they held lowered the least energy at some Fermi level by over 0.1 eV in 11, in r²SCAN's first supercell. The median of those falls was 0.4 eV (17% of the gap), and the largest 1.9 eV. Counting unstable charges too, 27 of 424 states fell by over 0.1 eV. This record's values include no such further random structures.", "At a charge of 0, the stage with random starts replaced the search's earlier state, for a gain of under 0.5 eV. That earlier state may not have gone on to any larger supercell or hybrid, where it could be the lower. ", "To scale any error here, 0.1 eV is 7% of this crystal's gap in HSE06. The tests and other runs of ours that the methods' notes cite mostly used earlier builds of the programs."], "on r²SCAN+rVV10": ["Aligned by the mean electrostatic potential, HSE06's valence-band top lies 0.29 eV below r²SCAN+rVV10's, and its conduction-band bottom 0.11 eV above r²SCAN+rVV10's, whose gap is 1.03 eV with the supercell's settings. Unless it is said below, a deep level stays put while those edges move, so its depth changes by that edge's shift.", "With r²SCAN+rVV10, VASP also relaxed the states that are stable or nearly so in a larger supercell, of 96 atoms whose images lie 12.7 Å apart, and corrected them likewise. That changed their energies by +0.08 eV at +2, +0.08 eV at +1, +0.07 eV at 0, +0.06 eV at −1, +0.08 eV at −2 and +0.07 eV at −3. In that cell they and the perfect crystal were last relaxed with four k-points in place of one, which by itself changed their energies by up to 0.10 eV. The results include those changes, while the structures and the relaxation that follows a capture are the first cell's. Any other charge takes the change of the nearest one that was repeated. Counting from the valence-band top, the first cell alone gave (+1/0) at 0.39 eV; (0/−1) at 0.73 eV; (−1/−2) at 1.23 eV.", "At a charge of −1, it has 5 S at 2.28 to 2.45 Å and 1 Mo at 2.77 Å, where Mo had 6 S at 2.40 Å (of which 1 S is now 3.24 Å away), and lies 0.6 Å off the site. At a charge of −2, with one unpaired electron and 59% of the atoms' spin on two Mo and one Rh, it has 5 S at 2.29 to 2.47 Å and 2 Mo at 2.75 Å, where Mo had 6 S at 2.40 Å (of which 1 S is now 3.29 Å away), and lies 0.7 Å off the site. At a charge of 0, with one unpaired electron and 58% of the atoms' spin on two Mo, it has 5 S at 2.28 to 2.41 Å, where Mo had 6 S at 2.40 Å (of which 1 S is now 3.22 Å away), and lies 0.5 Å off the site. At a charge of +1, it has 6 S at 2.32 to 2.40 Å, where Mo had 6 S at 2.40 Å, and lies 0.3 Å off the site.", "At a charge of −1 the defect can capture a hole from the valence-band top, which frees 0.71 eV. The atoms then move, by 1.6 amu^½ Å in mass-weighted distance, and give 0.10 eV to phonons, so the emission peaks at 0.62 eV. By the forces that set off that motion, the phonons' mean energy is 23 meV, and so the Huang–Rhys factor is 4.2. That makes the band 0.11 eV wide at half its height in the cold, and 0.17 eV at 300 K. The two states' parabolas cross 0.99 eV up, which is the classical barrier to capture without light. Any error in HSE06's gap passes into these energies. Stiff modes rule the phonons' mean energy, so the Huang–Rhys factor is a lower bound. This isn't the light of a transition within Rh's own d or f shells, which wasn't calculated. In our tests of an earlier version of this method in GaN, emission peaks were 0.15 to 0.9 eV too low, or 4 to 26% of its gap.", "Each layer's mean position in its plane was held, since in a supercell one defect can make whole layers slide, as it couldn't in a large crystal. Where Rh has a partly filled d or f shell, its levels are less sure, since r²SCAN misplaces such a shell. The spin isn't settled, since in the first supercell, with two unpaired electrons the charge of +1 lies only about 0.12 eV higher than with none; and with three unpaired electrons the charge of 0 lies only about 0.07 eV higher than with one; and with two unpaired electrons the charge of −1 lies only about 0.08 eV higher than with none. That near the conduction-band bottom, and at so high a charge, (−1/−2) may not lie in the gap at all, given the error of the correction for the cell's size.", "These further numbers aren't settled. At a charge of −2 the search for a trapped hole found one that is bound by 1.49 eV, but only 18% of it lies on its leading atom.", "The size correction reaches 1.6 eV in the first supercell, so the energy at a charge of −3 is less sure.", "The chemical potentials rest on energies at 0 K in r²SCAN+rVV10, by our DFT code, of the elements, the host and any competing phases, each relaxed within its symmetry and searched for lower magnetic states in small cells. Those phases were picked from lists of known and predicted crystals by earlier calculations and learned potentials' estimates, so one may have been missed. Unmeasured cells that seem to be only the host with a little of the guest weren't counted.", "The formation energy depends only on the difference between the two chemical potentials, and other pairs may give the same."], "on HSE06": ["Our DFT code then relaxed the perfect cell and eleven of the defect's structures in HSE06, on the same lattice but without dispersion forces. The perfect cell's atoms moved by up to 0.02 Å, which gained 0.12 eV, and the defect's structures were given the same moves beforehand. The valence-band top and the gap of 1.30 eV are HSE06's by our DFT code for the crystal's own cell, whose atoms were relaxed likewise, but on a k-mesh and with its symmetry kept. That narrowed the gap by 0.13 eV.", "At each structure's end our DFT code searched for a lower electronic state, with the net spin free. The atoms were held in that search, so it can miss a state that is lower only once they have moved. For the states that count it found none more than 0.03 eV lower.", "With r²SCAN+rVV10, VASP also relaxed the states that are stable or nearly so in a larger supercell, of 96 atoms whose images lie 12.7 Å apart, and corrected them likewise. That changed their energies by +0.08 eV at +2, +0.08 eV at +1, +0.07 eV at 0, +0.06 eV at −1, +0.08 eV at −2 and +0.07 eV at −3. In that cell they and the perfect crystal were last relaxed with four k-points in place of one, which by itself changed their energies by up to 0.10 eV. HSE06 wasn't run in that cell, and its energies at those charges are given the same changes. Any other charge takes the change of the nearest one that was repeated.", "As the Fermi level rises through the gap, the defect's charge goes from +1 to 0, then −1, then −2. (+1/0) lies 0.32 eV above the valence-band top and 0.98 eV below the conduction-band bottom. (0/−1) lies 0.57 eV above the valence-band top and 0.73 eV below the conduction-band bottom. (−1/−2) lies 1.04 eV above the valence-band top and 0.26 eV below the conduction-band bottom.", "Counting from the valence-band top, the study from r²SCAN+rVV10's energies, in HSE06's gap of 1.43 eV on r²SCAN's structure, has (+1/0) at 0.38 eV; (0/−1) at 0.71 eV; (−1/−2) at 1.25 eV.", "At a charge of −1, it has 5 S at 2.26 to 2.44 Å, where Mo had 6 S at 2.39 Å (of which 1 S is now 3.24 Å away), and lies 0.6 Å off the site. At a charge of 0, with one unpaired electron and 58% of the atoms' spin on two Mo, it has 5 S at 2.26 to 2.41 Å, where Mo had 6 S at 2.39 Å (of which 1 S is now 3.22 Å away), and lies 0.5 Å off the site. At a charge of −2, with one unpaired electron and 72% of the atoms' spin on four Mo and one Rh, it has 5 S at 2.28 to 2.47 Å and 2 Mo at 2.75 Å, where Mo had 6 S at 2.39 Å (of which 1 S is now 3.29 Å away), and lies 0.7 Å off the site. At a charge of +1, it has 6 S at 2.31 to 2.38 Å, where Mo had 6 S at 2.39 Å, and lies 0.3 Å off the site.", "The defect's own relaxation in HSE06 gained 0.01 eV at +3, 0.01 eV at +2, 0.01 eV at +1, 0.01 eV at 0, 0.01 eV at −1, 0.02 eV at −2 and 0.01 eV at −3.", "At a charge of 0 the defect can capture an electron from the conduction-band bottom, which frees 0.73 eV. The atoms then move, by 1.8 amu^½ Å in mass-weighted distance, and give 0.12 eV to phonons, so the emission peaks at 0.61 eV. By the forces that set off that motion, the phonons' mean energy is 24 meV, and so the Huang–Rhys factor is 5.3. That makes the band 0.13 eV wide at half its height in the cold, and 0.20 eV at 300 K. The two states' parabolas cross 0.74 eV up, which is the classical barrier to capture without light. Any error in HSE06's gap passes into these energies. Stiff modes rule the phonons' mean energy, so the Huang–Rhys factor is a lower bound. This isn't the light of a transition within Rh's own d or f shells, which wasn't calculated. This hybrid's light, as it's calculated here, wasn't checked against measurement.", "Each layer's mean position in its plane was held, since in a supercell one defect can make whole layers slide, as it couldn't in a large crystal. Where Rh has a partly filled d or f shell, its levels are less sure, since its starting structures and spins come from semilocal functionals, and a hybrid too can misplace such a shell. That near the conduction-band bottom, and at so high a charge, (−1/−2) may not lie in the gap at all, given the error of the correction for the cell's size."], "on DD-RSH-CAM": ["Our DFT code then relaxed the perfect cell and eleven of the defect's structures in DD-RSH-CAM, on the same lattice but without dispersion forces. The perfect cell's atoms moved by up to 0.02 Å, which gained 0.13 eV, and the defect's structures were given the same moves beforehand. The valence-band top and the gap of 1.32 eV are DD-RSH-CAM's by our DFT code for the crystal's own cell, whose atoms were relaxed likewise, but on a k-mesh and with its symmetry kept. That narrowed the gap by 0.13 eV. DD-RSH-CAM's share of exact exchange falls from 100% at short range to 8% at long range, which is the inverse of the crystal's electronic permittivity, and is half way between at 0.3 Å. Where a band edge is made of d levels whose shell isn't full, DD-RSH-CAM's gap can be far too wide: by 1 to 3 eV in the monoxides from MnO to NiO (Liu et al., 2020, J. Phys.: Condens. Matter 32, 015502). In our tests it is 0.7 eV too wide in TiO₂, whose shell is empty, and in LiCoO₂, whose cobalt has no moment, it is 6.5 eV where HSE06 gives 4.2.", "At each structure's end our DFT code searched for a lower electronic state, with the net spin free. The atoms were held in that search, so it can miss a state that is lower only once they have moved. For the states that count it found none more than 0.03 eV lower.", "With r²SCAN+rVV10, VASP also relaxed the states that are stable or nearly so in a larger supercell, of 96 atoms whose images lie 12.7 Å apart, and corrected them likewise. That changed their energies by +0.08 eV at +2, +0.08 eV at +1, +0.07 eV at 0, +0.06 eV at −1, +0.08 eV at −2 and +0.07 eV at −3. In that cell they and the perfect crystal were last relaxed with four k-points in place of one, which by itself changed their energies by up to 0.10 eV. DD-RSH-CAM wasn't run in that cell, and its energies at those charges are given the same changes. Any other charge takes the change of the nearest one that was repeated.", "As the Fermi level rises through the gap, the defect's charge goes from +1 to 0, then −1, then −2. (+1/0) lies 0.26 eV above the valence-band top and 1.06 eV below the conduction-band bottom. (0/−1) lies 0.59 eV above the valence-band top and 0.74 eV below the conduction-band bottom. (−1/−2) lies 1.01 eV above the valence-band top and 0.31 eV below the conduction-band bottom.", "Counting from the valence-band top, the study from r²SCAN+rVV10's energies, in HSE06's gap of 1.4 eV, has (+1/0) at 0.38 eV; (0/−1) at 0.71 eV; (−1/−2) at 1.25 eV. That puts (+1/0) 1.05 eV, (0/−1) 0.71 eV and (−1/−2) 0.17 eV below HSE06's conduction-band bottom.", "At a charge of −1, it has 5 S at 2.26 to 2.44 Å, where Mo had 6 S at 2.39 Å (of which 1 S is now 3.25 Å away), and lies 0.6 Å off the site. At a charge of 0, with one unpaired electron and 58% of the atoms' spin on two Mo, it has 5 S at 2.26 to 2.41 Å, where Mo had 6 S at 2.39 Å (of which 1 S is now 3.22 Å away), and lies 0.5 Å off the site. At a charge of −2, with one unpaired electron and 67% of the atoms' spin on four Mo, it has 5 S at 2.28 to 2.47 Å and 2 Mo at 2.75 Å, where Mo had 6 S at 2.39 Å (of which 1 S is now 3.29 Å away), and lies 0.6 Å off the site. At a charge of +1, it has 6 S at 2.31 to 2.38 Å, where Mo had 6 S at 2.39 Å, and lies 0.3 Å off the site.", "The defect's own relaxation in DD-RSH-CAM gained 0.01 eV at +3, 0.01 eV at +2, 0.01 eV at +1, 0.01 eV at 0, 0.01 eV at −1, 0.02 eV at −2 and 0.01 eV at −3.", "At a charge of 0 the defect can capture an electron from the conduction-band bottom, which frees 0.74 eV. The atoms then move, by 1.8 amu^½ Å in mass-weighted distance, and give 0.11 eV to phonons, so the emission peaks at 0.62 eV. By the forces that set off that motion, the phonons' mean energy is 23 meV, and so the Huang–Rhys factor is 4.8. That makes the band 0.12 eV wide at half its height in the cold, and 0.18 eV at 300 K. The two states' parabolas cross 0.88 eV up, which is the classical barrier to capture without light. Any error in DD-RSH-CAM's gap passes into these energies. Stiff modes rule the phonons' mean energy, so the Huang–Rhys factor is a lower bound. This isn't the light of a transition within Rh's own d or f shells, which wasn't calculated. This hybrid's light, as it's calculated here, wasn't checked against measurement.", "Each layer's mean position in its plane was held, since in a supercell one defect can make whole layers slide, as it couldn't in a large crystal. Where Rh has a partly filled d or f shell, its levels are less sure, since its starting structures and spins come from semilocal functionals, and a hybrid too can misplace such a shell."]}, "run_times": ["HSE06 single point, with a search for lower states, in our DFT code, 2 runs (48 atoms): 99 to 235 s each on 8 vCPUs (AMD EPYC, Intel Xeon).", "HSE06 relaxation, with a search for lower states, in our DFT code, 12 runs (48 atoms): 135 to 2,355 s each on 8 vCPUs (AMD EPYC, Intel Xeon).", "HSE06 band edges of the host in our DFT code, 2 runs (3 atoms): 19 to 21 s each on 16 vCPUs (Intel Xeon).", "HSE06 relaxation of the host's own cell in our DFT code (3 atoms): 12 s on 8 vCPUs (AMD EPYC).", "DD-RSH-CAM single point, with a search for lower states, in our DFT code, 2 runs (48 atoms): 194 to 827 s each on 8 vCPUs (Intel Xeon).", "DD-RSH-CAM relaxation, with a search for lower states, in our DFT code, 12 runs (48 atoms): 213 to 2,160 s each on 8 vCPUs (AMD EPYC, Intel Xeon).", "DD-RSH-CAM band edges of the host in our DFT code, 2 runs (3 atoms): 25 to 49 s each on 16 vCPUs (Intel Xeon).", "DD-RSH-CAM relaxation of the host's own cell in our DFT code (3 atoms): 15 s on 8 vCPUs (Intel Xeon).", "HSE06 single point of a reference in our DFT code, 2 runs (1 atoms): 16 to 25 s each on 8 vCPUs (AMD EPYC).", "r²SCAN+rVV10 single point, with a search for lower states, in our DFT code, 5 runs (48 atoms): 67 to 243 s each on 8 vCPUs (AMD EPYC, Intel Xeon).", "r²SCAN+rVV10 single point of a reference in our DFT code, 2 runs (1 atoms): 3 to 4 s each on 8 vCPUs (AMD EPYC).", "G₀W₀ of the host in our DFT code (3 atoms): 116 s on 16 vCPUs (Intel Xeon).", "G₀W₀ of a doped supercell in our DFT code, 2 runs (48 atoms): 46 to 55 s each on 16 vCPUs (AMD EPYC)."]}